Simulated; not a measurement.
{"formula": "Na2Ca3CeSe6", "space_group": "C2/m", "property": "effective masses", "method": {"name": "r²SCAN+rVV10 without spin–orbit coupling or phonons, as the bare bands' conductivity masses, averaged over each edge's carriers at 300 K", "program": "The DFT code and BoltzTraP2 26.3.1"}, "notes": ["A carrier's mass is the harmonic mean over directions.", "The distance to the next band is the least at one k-point, among the states within 0.1 eV of the edge.", "A density-of-states mass gives the effective density of states at 300 K, and can lie under the conductivity mass where a band isn't parabolic.", "Values are capped at 50 mₑ. A heavier mass is only rough, and the interpolation's noise can make it far too light.", "Coordinates of k are in the reciprocal axes of the conventional cell.", "The remaining notes are on the crystal's structure and ground state.", "r²SCAN leaves the 4f electron of trivalent Ce at the Fermi level, which can make an insulator a metal. A partly filled 4f shell has several states in r²SCAN, and a calculation can end in one that is up to 0.1 eV per atom above the lowest."], "caution": "Some of these results are doubtful; see the notes after them.", "values": {"electron_mass_mₑ": "over 50", "electron_masses_by_direction_mₑ": {"at 12° from c": "over 50", "at 12° from the normal to the bc plane": "over 50", "along b": "over 50"}, "electron_density_of_states_mass_mₑ": 36, "effective_density_of_conduction_states_at_300_K_per_cm3": 5.4e+21, "conduction_bottom_at": "zone-boundary point k = (0.5, 0.5, −0.5)", "distance_to_the_next_conduction_band_eV": 0.13, "hole_mass_mₑ": 2.0, "hole_masses_by_direction_mₑ": {"at 4° from a": 1.4, "along b": 1.9, "at 4° from the normal to the ab plane": 4.0}, "hole_density_of_states_mass_mₑ": 3.0, "effective_density_of_valence_states_at_300_K_per_cm3": 1.3e+20, "valence_top_at": "Γ", "distance_to_the_next_valence_band_eV": 0.0}, "structure": {"cell": {"a": 7.241, "b": 12.525, "c": 7.197, "beta": 109.54}, "sites": [["Na", "4g", 0, 0.166, 0], ["Ca", "2c", 0, 0, 0.5], ["Ca", "4h", 0, 0.3302, 0.5], ["Ce", "2b", 0, 0.5, 0], ["Se", "4i", 0.2636, 0, 0.2473], ["Se", "8j", 0.244, 0.3395, 0.2505]], "relaxed_in": "r²SCAN+rVV10", "starting_structure": "a calculated one from the Alexandria database"}, "ground_state": {"method": "r²SCAN+rVV10", "program": "dft", "energy_above_hull_meV_per_atom": 11, "magnetic_order": "none"}, "notes_on_the_results": {"notes": ["Electrons, whose edge lies at the zone-boundary point k = (0.5, 0.5, −0.5): 1100 mₑ at 12° from c, 2100 at 12° from the normal to the bc plane and 2800 along b, with a harmonic mean of 1700. Their density-of-states mass, with all bands and valleys, is 35.9 mₑ. At the edge's own wavevector, the next band lies 0.18 eV higher. Among the states within 0.1 eV of the edge, that vertical distance falls to about 0.13 eV.", "HSE06 puts the conduction bottom at zone-boundary point k = (0, 0, 0.5), so the electrons' masses may differ from these.", "The conduction band may be cerium's 4f, which r²SCAN misplaces.", "The remaining notes are on the crystal's structure and ground state.", "At its size, the gap in r²SCAN+rVV10 is typically 20 to 40% too narrow, by our tests, and can be under half the real one.", "Its Ce comes out tetravalent, with no moment, which is doubtful in a compound without N, O, F or Cl: in our tests Ce was trivalent in all 30 such compounds that had a gap and a measured structure, though most of their formulas ask for that. So the real crystal, if it exists, may have moments on Ce, and then a narrower gap or none, whatever the method's usual error."], "on_the_method": {"known_error": "We have no test on bands as narrow as its electrons', whose masses depend strongly on the functional, and whose real carriers often hop as small polarons."}}, "run_times": {"this_property": ["r²SCAN+rVV10 single point with band energies, 6 runs (12 atoms, 36 k-points): from 5 s (bands at 63 k-points) to 29 s (bands at 262 k-points) on 16 vCPUs, summing to 84 s.", "r²SCAN+rVV10 single point with band energies (12 atoms, 36 k-points, bands at 1 k-point): 10 s on 4 vCPUs (AMD EPYC).", "BoltzTraP2, band interpolation and Boltzmann transport (12 atoms, 11 bands, 649 irreducible k-points): 41 s on 4 vCPUs (AMD EPYC).", "Together these used 26 vCPU-minutes."]}}